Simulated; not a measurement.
{"material": "amorphous Si₂₀S₈₀", "family": "infrared chalcogenide glasses", "design": {"base": "S", "second": "Si", "second_percent": 20, "third": null, "third_percent": 0, "fourth": null, "fourth_percent": 0}, "nominal_atomic_percent": {"S": 80.0, "Si": 20.0}, "method": "One cell of this glass, which learned potentials quenched from the melt and DFT then relaxed. One cell's values scatter about the glass's. The melts were cooled under a load, which was chosen to bring six trial glasses near their measured densities. So fast a quench leaves more disorder than a real glass has, and the composition may really crystallise or unmix. VASP then calculated the cells in r²SCAN+rVV10 at one k-point, without spin. A cell counts as relaxed if no force is over 0.15 eV/Å. A learned potential proposes how the ions follow a strain or a field, and directions in which it slides are pinned. That can leave one cell's modulus a fifth too high. The moduli are Voigt's averages, an upper bound. Neighbours are counted within 0.4 Å of the sum of their covalent radii but not across four-membered rings, and their means are over the atoms. The mean bond length averages each kind of bond's median. The formation energy is from the elements' crystals and molecules, whose runs had their own cutoff and k-meshes, with no correction. The electrons' responses are plain r²SCAN's. The spectrum is of independent electrons on a finer mesh, with the empty bands raised by HSE06's shift. Tauc's line is fitted where α is 100,000 to 400,000 per cm. The index is at 1550 nm, from that spectrum alone. The index leaves out the defects' absorption, below the Tauc gap or under 0.25 eV in r²SCAN. A nearly gapless cell's index can be a fifth from the others'.", "check_against_measurements": {"summary": "Against measurements on chalcogenide films and glasses, this method's mean error, and its root-mean-square error in a change, were: density 3% low and 4% (32 cases, and 1 with no value); Young's modulus 14% low and 20% (32 cases); index 7% high and 11% (18 cases); dielectric constant κ 4% high and 24% (8 cases, and 2 with no value); Tauc gap 22% low and 29% (27 cases). Over amorphous materials of all sorts, they were 1% high and 2% for 50 bond lengths, and 1% high and 13% for 53 coordination numbers. Between like materials the Tauc gap did no better than predicting no change. There were too few cases to judge dielectric constant κ. No formation energy or thermal conductivity was compared.", "properties": {"density": {"bar": "met", "least_change_taken_as_resolved": "10%"}, "Young's modulus": {"bar": "missed, with an error in a change of 20%, against a bar of 13% and 44% for predicting no change", "least_change_taken_as_resolved": "22%"}, "refractive index": {"bar": "missed, with an error in a change of 11%, against a bar of 3.5% and 22% for predicting no change", "least_change_taken_as_resolved": "13%"}, "mean bond length": {"bar": "missed, with an error in a change of 2.7% among films, against a bar of 2% and 22% for predicting no change", "least_change_taken_as_resolved": "4%"}, "mean coordination number": {"bar": "missed, with an error in a change of 13% (15% among films), against a bar of 10% and 69% for predicting no change", "least_change_taken_as_resolved": "17%"}}, "failed": {"Tauc gap, between like materials": "an error in a change of 29%, against a bar of 9% and 24% for predicting no change"}}, "atoms_in_the_cell": {"S": 80, "Si": 20}, "density_g_per_cm3": 1.911, "youngs_modulus_gpa": 11.03, "mean_coordination": 2.38, "mean_bond_length_angstrom": 2.111, "formation_energy_ev_per_atom": -0.363, "static_dielectric_constant": 4.989, "refractive_index": 1.906, "tauc_gap_ev": 3.036, "bulk_modulus_gpa": 9.849, "shear_modulus_gpa": 4.199, "electronic_dielectric_constant": 3.865, "hse06_gap_between_levels_at_gamma_ev": 1.722, "failures": [], "structure_from_the_learned_potential": {"cubic_cell_side_angstrom": 13.869, "positions_angstrom": {"S": [[6.141, 1.39, 13.155], [11.633, 13.31, 1.058], [13.685, 5.316, 4.273], [9.059, 8.193, 10.485], [4.037, 6.764, 9.434], [9.766, 1.494, 13.276], [2.413, 3.349, 5.646], [4.018, 12.826, 9.811], [4.969, 6.535, 2.827], [12.018, 8.683, 3.423], [8.019, 7.976, 6.405], [4.766, 3.538, 9.46], [10.942, 5.915, 9.194], [13.713, 1.161, 9.363], [7.323, 12.729, 3.943], [2.352, 8.471, 3.052], [10.722, 10.123, 7.483], [4.544, 4.206, 12.962], [12.708, 5.516, 0.915], [6.789, 0.52, 2.827], [10.538, 13.736, 7.977], [8.471, 2.967, 4.251], [3.629, 6.628, 5.932], [13.318, 1.98, 5.656], [7.016, 0.205, 9.651], [10.12, 5.816, 2.956], [0.061, 2.01, 0.286], [7.843, 11.531, 6.921], [13.798, 11.534, 8.655], [6.606, 4.313, 6.827], [0.822, 6.303, 11.861], [0.306, 8.25, 6.214], [9.627, 6.614, 13.425], [5.366, 2.855, 7.613], [7.501, 4.172, 1.087], [5.946, 7.617, 13.5], [2.179, 0.161, 4.134], [12.648, 9.087, 11.039], [5.104, 11.877, 11.063], [12.634, 0.127, 2.661], [1.957, 9.746, 11.094], [6.002, 12.059, 0.744], [6.591, 2.098, 4.11], [2.039, 0.234, 7.367], [12.754, 1.996, 10.991], [13.364, 2.076, 2.246], [11.095, 8.81, 1.558], [7.722, 9.367, 9.47], [13.709, 4.969, 7.533], [7.921, 4.14, 11.729], [9.24, 12.131, 3.596], [5.311, 9.517, 4.572], [9.168, 2.395, 6.059], [10.713, 3.283, 13.802], [3.423, 1.803, 1.499], [2.124, 10.874, 5.616], [11.03, 6.703, 6.186], [2.688, 1.149, 12.242], [8.683, 8.607, 4.54], [10.819, 13.071, 9.92], [3.212, 4.843, 9.242], [10.501, 12.928, 5.039], [9.73, 0.319, 1.057], [1.216, 8.137, 8.067], [8.962, 6.404, 9.449], [11.005, 2.805, 10.315], [3.913, 8.085, 13.63], [2.058, 5.501, 1.22], [0.565, 8.625, 0.253], [7.046, 12.664, 10.938], [1.367, 12.769, 0.943], [2.87, 11.549, 0.237], [11.41, 4.798, 10.815], [13.539, 12.42, 11.789], [7.273, 10.449, 0.853], [6.912, 9.336, 13.017], [4.864, 12.551, 6.131], [8.507, 3.917, 7.38], [4.287, 11.513, 1.742], [4.472, 9.587, 7.945]], "Si": [[10.482, 7.454, 4.291], [9.024, 4.567, 13.507], [10.954, 6.707, 1.215], [0.366, 3.911, 5.758], [0.558, 8.399, 11.983], [4.17, 2.145, 13.401], [13.141, 6.374, 6.04], [3.322, 7.791, 7.7], [9.918, 12.014, 6.881], [4.031, 7.853, 4.218], [0.112, 10.7, 10.598], [12.957, 13.094, 9.86], [0.545, 6.501, 0.116], [6.533, 3.481, 13.184], [2.798, 12.878, 5.802], [1.883, 0.899, 0.335], [3.322, 7.184, 1.637], [4.195, 10.535, 6.061], [1.507, 1.436, 5.691], [8.633, 9.663, 7.557]]}}, "structure_relaxed_by_dft": {"cubic_cell_side_angstrom": 13.955, "positions_angstrom": {"S": [[6.194, 1.372, 13.296], [11.73, 13.421, 1.214], [13.721, 5.37, 4.359], [9.365, 8.174, 10.386], [4.155, 6.913, 9.469], [9.838, 1.475, 13.496], [2.36, 3.395, 5.733], [4.516, 13.473, 9.684], [5.006, 6.655, 2.834], [11.991, 8.742, 3.515], [8.04, 8.089, 6.546], [4.868, 3.704, 9.484], [10.897, 5.654, 9.172], [13.799, 1.089, 9.5], [7.261, 12.684, 3.981], [2.346, 8.535, 3.074], [10.776, 10.264, 7.399], [4.608, 4.188, 13.036], [12.802, 5.544, 1.077], [6.762, 0.363, 2.797], [10.669, 13.832, 7.972], [8.555, 2.759, 4.17], [3.654, 6.749, 5.951], [13.355, 2.033, 5.729], [7.468, 0.737, 9.763], [10.169, 5.823, 3.037], [0.078, 2.025, 0.306], [7.872, 11.69, 7.069], [13.948, 11.533, 8.749], [6.553, 4.386, 6.68], [0.77, 6.279, 12.021], [0.303, 8.307, 6.325], [9.72, 6.598, 13.566], [5.329, 3.012, 7.601], [7.538, 4.179, 1.123], [5.857, 7.608, 13.503], [2.163, 0.226, 4.175], [12.733, 9.047, 11.117], [5.559, 12.282, 10.732], [12.781, 0.174, 2.759], [1.937, 9.741, 11.23], [6.029, 12.048, 0.695], [6.63, 1.988, 4.016], [1.968, 0.231, 7.404], [12.794, 1.852, 11.145], [13.528, 2.097, 2.277], [11.136, 8.82, 1.621], [7.955, 9.41, 9.588], [13.749, 5.026, 7.615], [8.012, 4.118, 11.867], [9.161, 12.081, 3.618], [5.297, 9.643, 4.583], [9.079, 2.334, 6.077], [10.777, 3.277, 0.028], [3.437, 1.814, 1.489], [2.102, 10.98, 5.614], [11.092, 6.834, 6.296], [2.742, 1.129, 12.318], [8.594, 8.504, 4.598], [10.906, 13.074, 9.882], [3.303, 5.005, 9.404], [10.429, 13.033, 4.965], [9.816, 0.337, 1.214], [1.258, 8.129, 8.142], [9.001, 6.311, 9.502], [11.025, 2.65, 10.547], [3.845, 8.119, 13.728], [2.073, 5.527, 1.296], [0.515, 8.627, 0.295], [7.518, 13.094, 10.789], [1.407, 12.858, 0.929], [2.861, 11.614, 0.18], [11.432, 4.666, 10.876], [13.53, 12.395, 11.87], [7.254, 10.424, 0.695], [6.787, 9.312, 12.955], [4.827, 12.678, 6.16], [8.492, 4.034, 7.159], [4.297, 11.451, 1.655], [4.451, 9.729, 7.964]], "Si": [[10.481, 7.475, 4.374], [9.087, 4.558, 13.66], [11.019, 6.707, 1.294], [0.318, 3.96, 5.839], [0.537, 8.385, 12.111], [4.22, 2.132, 13.487], [13.196, 6.435, 6.124], [3.373, 7.892, 7.73], [9.946, 12.157, 6.856], [4.047, 7.96, 4.226], [0.093, 10.68, 10.695], [13.045, 13.086, 9.919], [0.529, 6.504, 0.192], [6.596, 3.464, 13.302], [2.752, 12.993, 5.827], [1.916, 0.907, 0.319], [3.311, 7.233, 1.671], [4.169, 10.662, 6.069], [1.46, 1.475, 5.747], [8.71, 9.811, 7.618]]}}, "run_times": ["melt and quench on a learned NEP in LAMMPS, and an anneal on PET-MAD-S 1.6, 6 runs (100 atoms): 1,210 to 1,469 s each on 4 vCPUs (AMD EPYC).", "r²SCAN+rVV10 relaxation in VASP, 6 runs (100 atoms): 662 to 1,901 s each on 16 vCPUs (AMD EPYC, Intel Xeon).", "r²SCAN response to a field in VASP, 4 runs (100 atoms): 1,457 to 1,960 s each on 16 vCPUs (AMD EPYC).", "r²SCAN+rVV10 force constants in VASP, 4 runs (100 atoms): 503 to 711 s each on 16 vCPUs (AMD EPYC, Intel Xeon).", "r²SCAN+rVV10 elastic constants in VASP, 6 runs (100 atoms): 853 to 2,025 s each on 16 vCPUs (AMD EPYC).", "HSE06 levels in VASP, 4 runs (100 atoms): 123 to 175 s each on 16 vCPUs (AMD EPYC, Intel Xeon).", "r²SCAN optical spectrum in VASP, 4 runs (100 atoms): 624 to 995 s each on 16 vCPUs (AMD EPYC)."]}